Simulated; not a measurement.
{"formula": "Zn2SnGeAs4", "space_group": "I-4", "property": "electronic permittivity and Born charges", "method": {"name": "HSE06 perturbation theory, with the ions held, on the structure from r²SCAN", "program": "dft", "known_error": "In our tests of HSE06 on 19 crystals without moments, the electronic permittivity was typically 2% from the measured one, and at worst 35% too low."}, "notes": ["The indices and the reflectance, at normal incidence, hold well below the gap and above the vibrations, and the polarisability is by Clausius and Mossotti's relation. A single permittivity is a mean over directions, and the single index and the reflectance follow from the mean electronic permittivity. The principal indices are listed lowest first, and the birefringence is their spread.", "Tensors have x along a and y in the plane of a and b, and a Born tensor is that of the atom at its site's listed position, with a row for each direction of the field. An element's sites are numbered in the structure's order.", "The structure's stability wasn't tested in HSE06.", "The values leave out spin–orbit coupling."], "caution": "Some of these results are doubtful; see the notes after them.", "values": {"electronic_permittivity": 12.1, "refractive_index": 3.48, "principal_refractive_indices": [3.467, 3.467, 3.501], "birefringence": 0.034, "reflectance_below_the_gap": 0.306, "electronic_polarisability_Å3_per_formula_unit": 35.9, "electronic_permittivity_tensor": [[12.0, 0, 0], [0, 12.0, 0], [0, 0, 12.3]], "born_charges_e": [{"site": "Zn1", "mean": 1.83, "tensor": [[1.81, -0.16, 0], [0.16, 1.81, 0], [0, 0, 1.88]]}, {"site": "Zn2", "mean": 1.89, "tensor": [[2.01, 0.27, 0], [-0.27, 2.01, 0], [0, 0, 1.64]]}, {"site": "Sn", "mean": 2.26, "tensor": [[2.19, 0.31, 0], [-0.31, 2.19, 0], [0, 0, 2.41]]}, {"site": "Ge", "mean": 1.91, "tensor": [[1.88, -0.47, 0], [0.47, 1.88, 0], [0, 0, 1.98]]}, {"site": "As", "mean": -1.97, "tensor": [[-2.06, 0.11, 0.14], [0.08, -1.88, 0.08], [0.31, 0.06, -1.98]]}]}, "structure": {"cell": {"a": 5.767, "c": 11.492}, "sites": [["Zn", "2a", 0, 0, 0], ["Zn", "2c", 0, 0.5, 0.25], ["Sn", "2b", 0, 0, 0.5], ["Ge", "2d", 0, 0.5, 0.75], ["As", "8g", 0.236, 0.2392, 0.8698]], "relaxed_in": "r²SCAN", "starting_structure": "a calculated one from the Open Quantum Materials Database"}, "ground_state": {"method": "r²SCAN", "program": "dft", "energy_above_hull_meV_per_atom": 6, "magnetic_order": "none"}, "notes_on_the_results": {"notes": ["Where the gap without exact exchange is narrow or closed, as it is here, HSE06's electronic permittivity can be far off.", "The remaining notes are on the crystal's structure and ground state.", "In r²SCAN, a gap as narrow as this crystal's is often half the real one, or less."]}, "run_times": {"this_property": ["HSE06 single point (8 atoms, 4×4×4 k-mesh): 83 s on 16 vCPUs (AMD EPYC).", "HSE06 DFPT permittivity and Born charges with their ground state (8 atoms, 4×4×4 k-mesh, 10×10×10 non-uniform k-mesh for the field's response in a reduced basis, 2×2×2 k-mesh for the exact exchange in that response): 7.3 min on 32 vCPUs (AMD EPYC).", "Together these used 4.3 vCPU-hours."]}}